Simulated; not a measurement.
{"formula": "BaGeRuO5", "space_group": "C2/c", "property": "magnetic ground state among collinear orders", "method": {"name": "r²SCAN", "program": "dft", "known_error": "On insulators without a U in our tests, it told rightly whether a magnet has a net moment or is an antiferromagnet in 124 of 135, missed measured ordered moments by 0.4 μB on average, and gave an order to 9 of 22 that really have none. Its competing phases and elements may have used any of our builds. Put on one zero, their energies agreed within 0.13 meV per atom in nine of ten, but about one magnetic run in fifty ended in another state."}, "notes": ["The moments are spins alone, and a site's is that within a sphere whose radius is about 0.4 of its atom's shortest bond. That holds only a third to three quarters of a 4d or 5d ion's spin."], "caution": "Some of these results are doubtful; see the notes after them.", "values": {"magnetic_order": "antiferromagnetic", "kind_of_order_is_decided_in_this_method": true, "net_moment_μB_per_formula_unit": 0.0, "site_moments_μB": {"Ru": [0.8, -0.8]}, "list_of_orders": [{"order": "the ground state's order (spins opposed in all of the Ru–Ru pairs at 3.63 Å and all at 5.88 Å)", "energy_meV_per_magnetic_atom": -216}, {"order": "spins opposed in all of the Ru–Ru pairs at 3.63 Å and half at 5.88 Å", "energy_meV_per_magnetic_atom": -216}, {"order": "spins opposed in all of the Ru–Ru pairs at 3.63 Å and none at 5.88 Å", "energy_meV_per_magnetic_atom": -215}, {"order": "spins opposed in half of the Ru–Ru pairs at 3.63 Å and all at 5.88 Å", "energy_meV_per_magnetic_atom": -80}, {"order": "parallel spins (0.6 μB on Ru)", "energy_meV_per_magnetic_atom": 0}]}, "structure": {"cell": {"a": 6.975, "b": 9.457, "c": 7.263, "beta": 113.86}, "sites": [["Ba", "4e", 0, 0.34, 0.25], ["Ge", "4e", 0, 0.6963, 0.25], ["Ru", "4a", 0, 0, 0], ["O", "4e", 0, 0.0458, 0.25], ["O", "8f", 0.0963, 0.2016, 0.6036], ["O", "8f", 0.1939, 0.4188, 0.916]], "relaxed_in": "r²SCAN", "starting_structure": "a calculated one from the Alexandria database"}, "ground_state": {"method": "r²SCAN", "program": "dft", "energy_above_hull_meV_per_atom": 56}, "notes_on_the_results": {"notes": ["By their coarse meshes of k-points, the list's energies can be several meV off.", "Spins are opposed in all of the Ru–Ru pairs at 3.63 Å. The spins form alternating (1 0 −1) layers, 3.0 Å apart. The pairs that O bridges at over 140° are Ru–O–Ru at 3.63 Å (153°), all opposed.", "This is the lowest state found from 20 collinear starts. The list's distances and energies, per Ru, are from rougher runs with fewer k-points, on one structure close to the final one. With the two compared states relaxed and with the full k-points, this state lies 158 meV per Ru below the state without moments. In the list, the state at 0 is a metal.", "Without a U, the gap in r²SCAN of a compound with moments on an open d shell can be several times too narrow.", "The ground state leaves out spin–orbit coupling, which is strong on Ru, and can change or remove the moments, and with them the order and any gap."]}}